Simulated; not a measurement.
{"material": "amorphous SiO₂/largely crystalline HfO₂ with an oxide layer of 50% Ce and 50% Gd, at 10.9×10¹⁴ cations/cm²", "family": "thinner and thicker dipole layers between amorphous silica and largely crystalline hafnia", "design": {"dopant": "Ce", "codopant": "Gd", "share": 50, "cations": 12}, "added_cations_1e14_per_cm2": {"Ce": 5.44, "Gd": 5.44}, "method": "Learned potentials made this structure. NEP89 quenched the two films, and PET-MAD relaxed them, and then, with every mass set to 25 u, melted the middle of the stack at 5000 K, held it at 3200 K for 4.5 ps, cooled it to 1400 K in 9 ps and then to 100 K, and relaxed it. r²SCAN in VASP at 420 eV (PAW, Γ point, dipole correction) then relaxed it for up to 12 steps, towards 0.12 eV/Å. Atoms tagged 0 stayed where the potentials put them, and those tagged 2 moved as one body. A threshold shift is the vacuum step of a blank, which is the same stack with a layer of HfO₂, less this stack's. The learned potential is poor for open 4f shells, so it melted Y in place of Gd, and only the DFT relaxation tells the two apart. There Gd is trivalent, with its 4f electrons held in the core, so their levels are left out of the gap. Our DFT code has no PAW file of Eu, Gd or Yb with 4f in the core, so VASP calculated these cells. The undoped ones are our DFT code's. The blank's layer has as many cations as this one. What HSE06 adds to the blank is taken from a blank with eight. No cell was tested for whether bonds still join the silica to the hafnia.", "check_against_measurements": "At this dose the method failed its check. With La, Al and Y, mean shifts from the blank were 0.37 V off, where predicting no shift gives 0.29, though the three came out in the measured order. From the stack with no layer, which wasn't the check's zero, they were 0.20 V off. The measured values were interpolated or scaled from other doses, and the other elements and quantities are unchecked at this one. No measured shift was compared for Ce. Measured with Gd alone, in other stacks: about −0.35 V from a cap of unknown dose, though +0.11 V without the gate's silicon overlayer (Caraveo-Frescas et al., Applied Physics Letters, 2012).", "limits": "There is no silicon channel, gate metal or fixed charge, and the layer was put at the interface by hand. The potentials have no explicit long-range electrostatics. PET-MAD's energies favour large dipoles more than r²SCAN's do, so it probably exaggerates differences between layers. The slab's free faces can set its gap. The melt's height is fixed by an assumed volume for each oxide, which the added thickness mostly repeats.", "note": "This is one small glass. Its step scatters from glass to glass by 0.6 to 1.2 V, depending on the layer, so only the mean of many is a prediction. A state's shares are of its weight inside VASP's PAW spheres, and another division would give other shares.", "zero_of_the_shifts": "The blank only adds HfO₂ to HfO₂, which should shift nothing, yet its vacuum step lies 0.41 ± 0.05 V from that of the stack with no layer, for an unknown cause. So the zero of these shifts is unsure by about that much, and those from the blank were mostly more negative than the measured ones.", "threshold_shift_of_all_cells_V": {"mean": -0.702, "standard_error": 0.07, "cells": 125, "mean_from_the_stack_with_no_layer": -0.285}, "r2SCAN": {"vacuum_step_hafnia_less_silica_eV": -1.282, "slab_gap_eV": 1.078, "highest_filled_state_shares": {"Si": 0.0, "O": 0.84, "Hf": 0.05, "Gd": 0.08, "Ce": 0.03}, "lowest_empty_state_shares": {"Si": 0.0, "O": 0.01, "Hf": 0.0, "Gd": 0.0, "Ce": 0.99}, "threshold_shift_V": -0.301, "largest_force_left_eV_per_angstrom": 0.152, "dopants": {"Ce": {"effective_coordination_number": 4.6, "oxygen_bond_angstrom": 2.203, "share_of_its_oxygens_on_Si": 0.37, "share_of_its_oxygens_on_Hf": 0.56}, "Gd": {"effective_coordination_number": 5.37, "oxygen_bond_angstrom": 2.274, "share_of_its_oxygens_on_Si": 0.43, "share_of_its_oxygens_on_Hf": 0.47}}, "Si_O_Si_bridges": 38, "oxygens_on_one_Si": 20, "O_O_bonds": 0}, "structure_from_the_learned_potentials": {"cell_angstrom": [10.5, 10.5, 31.0], "elements": "Si Si O O O O O Si O O Si O O O Si O O O Si O O Si Si O O O O Si O O O O Si O Si O Si O Si O O O O O Si O Si Si Si O O Si Si O O O O O O Si O O O O O Si O Si Si O Si O O O O Hf O Hf Hf Hf O O O O O O Hf Hf Hf O O O Hf Hf Hf O O O O O Hf O O O O Hf Hf O O Hf O Hf O O O Hf Hf O O O Hf Hf O O Hf O Hf Hf O Hf O Hf O O O O O O O O O O O O O O O O O O O O O O O O Gd Ce Gd O Ce Gd O O O O Ce Ce Gd O Gd O O Ce Ce Gd O", "tags": "000111010100000011001001000110110001111011011111100000000101101100010110222122122112112112122112112122221111222212121212121111222122111111112222111111111111111111111111111111111", "positions_angstrom": [[7.484, 8.54, 6.375], [7.099, 0.85, 6.364], [1.597, 6.34, 6.033], [3.069, 9.254, 17.18], [6.244, 2.093, 11.74], [8.683, 10.354, 12.345], [4.735, 9.194, 9.042], [2.761, 7.207, 10.979], [6.748, 2.186, 5.498], [0.501, 0.458, 11.083], [2.865, 2.581, 6.5], [6.34, 3.605, 7.608], [8.898, 7.745, 6.422], [1.711, 3.65, 6.063], [1.023, 4.974, 6.674], [5.766, 0.5, 7.264], [7.683, 1.547, 14.22], [6.642, 9.65, 14.004], [5.43, 6.338, 6.139], [4.28, 2.982, 5.86], [4.971, 10.111, 11.998], [6.027, 9.98, 8.514], [9.657, 0.68, 8.194], [9.914, 2.66, 11.606], [5.428, 6.012, 7.754], [2.886, 7.628, 7.99], [1.308, 4.886, 8.277], [3.041, 2.221, 14.739], [1.415, 6.31, 10.584], [9.919, 5.189, 6.483], [6.488, 0.301, 9.842], [1.028, 6.026, 14.52], [6.574, 5.019, 8.391], [10.076, 2.051, 8.988], [5.82, 3.424, 6.067], [1.798, 2.602, 10.358], [5.483, 0.882, 11.018], [8.63, 9.172, 17.92], [1.627, 4.971, 15.554], [6.456, 7.503, 5.709], [4.041, 1.252, 10.297], [9.758, 4.974, 10.167], [7.07, 8.876, 7.923], [2.555, 7.504, 12.535], [5.336, 9.042, 13.229], [6.587, 4.836, 9.977], [8.055, 0.012, 13.896], [9.12, 8.798, 16.368], [9.66, 9.93, 11.057], [3.097, 2.569, 8.1], [2.08, 8.963, 5.904], [1.762, 10.338, 6.734], [2.645, 7.499, 6.385], [8.332, 1.097, 7.384], [2.472, 10.2, 8.178], [7.482, 9.965, 5.564], [10.321, 6.966, 8.434], [2.511, 8.74, 10.364], [4.007, 6.961, 5.696], [0.433, 5.746, 9.387], [4.126, 6.635, 10.506], [2.395, 1.121, 5.979], [9.253, 10.188, 9.461], [4.023, 3.856, 10.378], [0.201, 0.15, 7.064], [9.241, 6.435, 7.312], [7.943, 5.784, 8.004], [0.351, 2.0, 10.482], [3.154, 8.936, 8.912], [10.205, 8.481, 11.279], [3.296, 2.623, 9.73], [5.884, 4.93, 5.411], [5.796, 4.223, 23.572], [5.799, 7.724, 23.566], [8.324, 0.73, 23.767], [0.634, 7.854, 21.315], [8.321, 7.728, 23.764], [4.54, 0.724, 25.15], [0.925, 0.801, 21.387], [9.79, 4.226, 25.162], [3.07, 7.72, 23.757], [1.096, 9.141, 13.833], [6.69, 4.244, 19.856], [0.549, 0.736, 23.568], [4.983, 2.331, 20.486], [10.068, 2.232, 21.31], [4.541, 4.222, 25.155], [6.382, 3.102, 14.311], [6.59, 7.317, 17.494], [5.83, 2.476, 25.53], [8.098, 5.873, 18.134], [0.545, 4.224, 23.579], [9.79, 7.727, 25.15], [7.998, 5.918, 20.124], [0.669, 4.053, 21.402], [3.39, 2.47, 25.584], [7.08, 9.375, 21.877], [8.918, 9.902, 15.146], [0.581, 9.478, 25.513], [10.042, 9.862, 20.796], [1.958, 9.474, 24.045], [0.548, 7.722, 23.568], [3.074, 0.727, 23.759], [3.391, 9.472, 25.571], [9.263, 7.451, 20.655], [8.372, 9.296, 19.9], [5.596, 4.056, 21.486], [8.063, 7.583, 16.008], [8.64, 5.982, 25.583], [9.793, 0.728, 25.153], [5.8, 0.734, 23.57], [1.954, 2.474, 24.058], [9.348, 4.623, 20.683], [5.829, 9.475, 25.517], [4.696, 1.031, 18.15], [7.206, 5.976, 24.055], [4.531, 5.056, 16.167], [8.321, 4.227, 23.776], [1.958, 2.512, 21.99], [3.391, 5.977, 25.581], [5.627, 7.945, 21.387], [7.208, 9.478, 24.054], [2.761, 3.879, 14.956], [6.698, 6.034, 21.821], [5.978, 0.776, 21.389], [7.383, 0.569, 19.976], [4.538, 7.721, 25.145], [1.953, 5.971, 24.058], [8.642, 9.477, 25.582], [5.459, 2.862, 18.37], [0.58, 5.978, 25.529], [7.206, 2.478, 24.06], [1.641, 7.804, 19.604], [10.011, 2.635, 18.37], [7.034, 2.491, 22.001], [5.125, 5.95, 18.008], [2.652, 5.976, 16.431], [1.84, 9.444, 21.911], [4.199, 7.578, 20.056], [5.637, 6.721, 15.768], [8.642, 2.476, 25.589], [5.829, 5.975, 25.522], [0.582, 2.474, 25.532], [3.07, 4.223, 23.772], [7.741, 4.357, 15.201], [7.114, 4.384, 12.626], [6.85, 7.779, 19.707], [0.629, 4.142, 16.481], [5.126, 4.795, 14.094], [4.003, 5.061, 21.041], [4.626, 1.892, 14.439], [1.886, 0.796, 19.589], [1.56, 4.224, 19.632], [2.248, 1.548, 13.493], [4.641, 9.803, 21.1], [5.839, 9.145, 17.275], [1.634, 2.587, 18.035], [3.125, 9.48, 19.362], [8.895, 4.029, 17.024], [5.667, 7.527, 12.82], [7.179, 6.362, 14.183], [5.061, 5.144, 11.67], [1.386, 6.006, 21.851], [8.791, 6.651, 13.141], [3.646, 3.876, 17.979], [4.028, 9.268, 14.244], [2.32, 10.086, 12.597], [3.109, 5.761, 19.294], [2.006, 8.085, 15.587], [0.14, 8.344, 16.426], [0.315, 7.013, 12.666], [2.675, 1.531, 16.163], [7.381, 2.698, 17.952], [4.69, 0.032, 16.294], [8.16, 3.606, 11.025], [8.464, 2.555, 19.91], [5.54, 3.333, 16.31]]}, "structure_after_r2SCAN": {"cell_angstrom": [10.5, 10.5, 31.0], "elements": "Si Si O O O O O Si O O Si O O O Si O O O Si O O Si Si O O O O Si O O O O Si O Si O Si O Si O O O O O Si O Si Si Si O O Si Si O O O O O O Si O O O O O Si O Si Si O Si O O O O Hf O Hf Hf Hf O O O O O O Hf Hf Hf O O O Hf Hf Hf O O O O O Hf O O O O Hf Hf O O Hf O Hf O O O Hf Hf O O O Hf Hf O O Hf O Hf Hf O Hf O Hf O O O O O O O O O O O O O O O O O O O O O O O O Gd Ce Gd O Ce Gd O O O O Ce Ce Gd O Gd O O Ce Ce Gd O", "tags": "000111010100000011001001000110110001111011011111100000000101101100010110222122122112112112122112112122221111222212121212121111222122111111112222111111111111111111111111111111111", "positions_angstrom": [[7.484, 8.54, 6.375], [7.099, 0.85, 6.364], [1.597, 6.34, 6.033], [3.278, 9.011, 16.932], [6.241, 2.0, 11.818], [8.725, 10.201, 12.229], [4.735, 9.194, 9.042], [2.826, 7.129, 10.928], [6.748, 2.186, 5.498], [0.546, 0.42, 11.01], [2.865, 2.581, 6.5], [6.34, 3.605, 7.608], [8.898, 7.745, 6.422], [1.711, 3.65, 6.063], [1.023, 4.974, 6.674], [5.766, 0.5, 7.264], [7.793, 1.341, 14.138], [6.705, 9.481, 13.904], [5.43, 6.338, 6.139], [4.28, 2.982, 5.86], [5.026, 9.984, 11.898], [6.027, 9.98, 8.514], [9.657, 0.68, 8.194], [9.931, 2.619, 11.593], [5.428, 6.012, 7.754], [2.886, 7.628, 7.99], [1.308, 4.886, 8.277], [3.215, 1.979, 14.51], [1.472, 6.265, 10.534], [9.919, 5.189, 6.483], [6.504, 0.335, 9.818], [1.156, 5.684, 14.271], [6.574, 5.019, 8.391], [10.076, 2.051, 8.988], [5.82, 3.424, 6.067], [1.823, 2.601, 10.35], [5.484, 0.826, 11.019], [8.93, 8.934, 17.698], [1.801, 4.688, 15.329], [6.456, 7.503, 5.709], [4.047, 1.221, 10.308], [9.798, 4.964, 10.165], [7.07, 8.876, 7.923], [2.688, 7.334, 12.505], [5.408, 8.882, 13.085], [6.619, 4.827, 9.961], [8.148, -0.185, 13.788], [9.316, 8.534, 16.146], [9.742, 9.844, 10.972], [3.097, 2.569, 8.1], [2.08, 8.963, 5.904], [1.762, 10.338, 6.734], [2.645, 7.499, 6.385], [8.332, 1.097, 7.384], [2.472, 10.2, 8.178], [7.482, 9.965, 5.564], [10.321, 6.966, 8.434], [2.547, 8.69, 10.371], [4.007, 6.961, 5.696], [0.452, 5.75, 9.368], [4.167, 6.612, 10.345], [2.395, 1.121, 5.979], [9.264, 10.152, 9.418], [4.088, 3.82, 10.338], [0.201, 0.15, 7.064], [9.241, 6.435, 7.312], [7.943, 5.784, 8.004], [0.393, 1.974, 10.48], [3.154, 8.936, 8.912], [10.407, 8.445, 11.153], [3.32, 2.603, 9.72], [5.884, 4.93, 5.411], [6.188, 3.895, 23.235], [6.191, 7.396, 23.229], [8.716, 0.402, 23.43], [0.966, 7.537, 21.013], [8.713, 7.4, 23.426], [4.932, 0.395, 24.813], [1.253, 0.468, 21.092], [10.182, 3.898, 24.825], [3.462, 7.392, 23.42], [1.143, 8.961, 13.678], [7.015, 3.936, 19.528], [0.941, 0.408, 23.231], [5.355, 2.001, 20.19], [10.408, 1.897, 20.991], [4.933, 3.893, 24.818], [6.488, 2.87, 13.994], [6.757, 7.02, 17.3], [6.222, 2.147, 25.192], [8.33, 5.56, 17.819], [0.938, 3.895, 23.242], [10.182, 7.398, 24.814], [8.34, 5.59, 19.8], [0.963, 3.707, 21.107], [3.782, 2.141, 25.247], [7.453, 9.033, 21.574], [9.064, 9.685, 14.976], [0.974, 9.15, 25.176], [10.389, 9.498, 20.552], [2.35, 9.146, 23.708], [0.94, 7.394, 23.231], [3.466, 0.398, 23.422], [3.783, 9.143, 25.234], [9.617, 7.104, 20.326], [8.71, 8.951, 19.668], [5.974, 3.728, 21.18], [8.189, 7.376, 15.813], [9.032, 5.653, 25.246], [10.185, 0.399, 24.816], [6.193, 0.405, 23.233], [2.346, 2.145, 23.721], [9.67, 4.29, 20.364], [6.222, 9.146, 25.18], [4.893, 0.822, 17.869], [7.598, 5.648, 23.718], [4.698, 4.778, 15.957], [8.714, 3.899, 23.438], [2.293, 2.177, 21.669], [3.784, 5.648, 25.244], [5.984, 7.608, 21.098], [7.601, 9.15, 23.717], [2.969, 3.617, 14.768], [7.073, 5.696, 21.511], [6.339, 0.456, 21.08], [7.72, 0.21, 19.688], [4.931, 7.393, 24.808], [2.346, 5.643, 23.72], [9.035, 9.149, 25.244], [5.707, 2.637, 18.088], [0.972, 5.65, 25.192], [7.598, 2.149, 23.723], [1.977, 7.465, 19.313], [10.249, 2.222, 17.998], [7.392, 2.165, 21.684], [5.367, 5.589, 17.795], [2.825, 5.705, 16.187], [2.218, 9.115, 21.576], [4.511, 7.238, 19.836], [5.738, 6.505, 15.588], [9.034, 2.148, 25.252], [6.222, 5.647, 25.185], [0.974, 2.145, 25.195], [3.462, 3.894, 23.436], [7.874, 4.148, 14.892], [7.275, 4.258, 12.427], [7.179, 7.44, 19.435], [0.836, 3.83, 16.248], [5.252, 4.583, 13.899], [4.362, 4.678, 20.736], [4.772, 1.635, 14.172], [2.19, 0.421, 19.304], [1.831, 3.862, 19.347], [2.327, 1.418, 13.27], [5.035, 9.47, 20.798], [5.931, 8.818, 17.253], [1.885, 2.192, 17.763], [3.485, 9.149, 19.122], [9.089, 3.691, 16.665], [5.721, 7.376, 12.659], [7.3, 6.168, 14.026], [5.123, 5.167, 11.624], [1.75, 5.677, 21.496], [8.735, 6.8, 12.839], [3.87, 3.601, 17.684], [4.11, 9.087, 14.106], [2.337, 9.955, 12.473], [3.332, 5.441, 19.089], [2.267, 7.816, 15.324], [0.313, 8.003, 16.102], [0.324, 6.864, 12.576], [2.869, 1.191, 15.878], [7.578, 2.339, 17.613], [4.931, -0.223, 16.077], [8.22, 3.514, 10.808], [8.763, 2.206, 19.564], [5.733, 3.07, 16.027]]}, "run_times": ["melt and quench of 2 cells with the learned potential PET-MAD, 64 runs (177 atoms): 2,506 to 5,642 s each on 4 vCPUs (AMD EPYC, Intel Xeon).", "r²SCAN relaxation in VASP, 128 runs (177 atoms): 2,319 to 20,330 s each on 16 vCPUs (AMD EPYC, Intel Xeon).", "HSE06 single point in VASP, 4 runs (177 atoms): 1,984 to 5,320 s each on 16 vCPUs (AMD EPYC)."]}